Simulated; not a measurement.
{"material": "amorphous Al₀.₆B₀.₄O₁.₅ on Si", "family": "amorphous insulators on silicon, germanium and other cubic channels", "design": {"channel": "Si", "host": "Al", "guest": "B", "share": 0.4, "nitrogen": 0}, "what": "one periodic stack of amorphous Al₀.₆B₀.₄O₁.₅ and Si(001), with two interfaces", "formula": "Al34B22O100Si88", "method": "A stack is periodic, with two abrupt interfaces on Si(001), and has no native oxide, interlayer, hydrogen or fixed charge. The insulator has just enough extra anions to take the electrons of the faces' cut bonds. The insulator was melted and quenched between the faces by the learned potential PET-MAD, with every mass set to 25 u, under restraints that keep the channel whole, its back bonds free of anions, the anions apart and the film unpolarised. Then r²SCAN relaxed it for up to about eight steps at one k-point, with the channel's inner planes held, and lined up the two sides by the potentials at their atoms. The insulator's edges are medians over 6 cells of the glass alone, which PET-MAD quenched and r²SCAN relaxed. They are from PBE0 with 1/ε∞ of exact exchange, in one snapshot of PET-MAD's zero-point and 300 K vibrations. The channel's edges are HSE06's at r²SCAN's lattice, with the valence edge raised as spin–orbit coupling raises r²SCAN's. The code is our DFT code, but for the channel's lattice and spin–orbit shift and the glass's ε∞, which are VASP's.", "check_against_measurements": {"summary": "This method failed its check, against internal photoemission from one group on 12 channels and photoemission from seven groups on silicon. Between channels, a change in the insulator's conduction edge over the channel's valence edge was 0.68 eV off (root mean square), where 0.5 was allowed and predicting no change gives 0.70. A change of insulator was 0.69 eV off for electrons, against 0.64, and 0.87 for holes, against 0.92. Without silica, both were about twice as far off as predicting no change. Against internal photoemission, the conduction edges of insulators other than silica lay 0.5 eV too low on silicon, on average, and 0.5 eV too high on germanium. Barriers for holes were 0.7 eV too high on average, and Al₂O₃'s and HfO₂'s on silicon 0.9 to 2.3 eV too high. Nine of the alloy channels weren't compared, SiGe among them. The channel's gap, which the barrier for electrons subtracts, is unchecked, as are the density, the permittivity and the bonds.", "properties": {}}, "caveats": ["The potential feels no long-range field, and it sets where the ions near the interface end up, and so the interface's dipole. Melting eight pairs again in r²SCAN moved their mean barriers by up to 0.7 eV, and the standard errors leave that out.", "A stack has a gap if r²SCAN gives it over 0.3 eV at its one k-point. The others are averaged in, and the mean is unsound if they are the majority.", "By our own rule, a cell is partly crystallised if its cations' strongest Bragg peak is over half a perfect crystal's. Glassy ones have 0.15 to 0.4 of it, and some lie between.", "The hybrid's gaps of these glasses can miss those of real films by about 2 eV either way. Silica's is 9.9 eV against a measured 8.9 (Afanas'ev and Stesmans, 2000)."], "why_null": "On silicon, melts by this potential put the conduction edges of Al₂O₃, AlN and ZrO₂ 0.9 to 1.7 eV below those from internal photoemission, so such melts' barriers are left null where the cations are mostly Al or mostly Zr.", "against_photoemission": "This very pair wasn't compared. In the check's Al₂O₃ on Si, the insulator's conduction edge over the channel's valence edge is 1.37 eV below the median of 4 series of measurements (whose values span 0.6 eV), and the barrier for holes is 1.87 eV above the median of 6 series of measurements (whose values span 1.0 eV). This design may miss by another amount.", "this_stack": {"electron_barrier_ev": null, "hole_barrier_ev": null, "r2scan_gap_at_one_k_point_ev": 0.857}, "mean_of_all_stacks": {"electron_barrier_ev": null, "hole_barrier_ev": null, "percent_with_a_gap": 90.0}, "partly_crystallised": false, "strongest_bragg_peak_of_the_cations": 0.165, "mean_atom_of_the_channel_faces": {"bonds_to_insulator_anions": 1.938, "bonds_to_insulator_cations": 0.0, "bonds_along_the_face": 0.0, "share_with_under_four_bonds": 0.062}, "largest_force_left_ev_angstrom": 0.108, "quench_ps": 13.8, "structure_from_learned_potential": {"lattice_angstrom": [[10.88, 0.0, 0.0], [0.0, 10.88, 0.0], [0.0, 0.0, 32.66]], "sites_fractional": [["Si", 0.0471, 0.0413, 0.4207], ["Si", 0.246, 0.2451, 0.4063], ["Si", 0.0142, 0.5349, 0.42], ["Si", 0.2402, 0.7212, 0.4164], ["Si", 0.5163, 0.0162, 0.4148], ["Si", 0.7258, 0.2197, 0.4168], ["Si", 0.4502, 0.4472, 0.4168], ["Si", 0.7675, 0.7532, 0.4196], ["Si", 0.1112, 0.3811, 0.3755], ["Si", 0.3793, 0.1194, 0.3702], ["Si", 0.1343, 0.88, 0.3792], ["Si", 0.3713, 0.6086, 0.3736], ["Si", 0.6198, 0.3685, 0.3775], ["Si", 0.8821, 0.1216, 0.3784], ["Si", 0.6253, 0.8656, 0.3777], ["Si", 0.879, 0.631, 0.3735], ["Si", 0.9942, 0.25, 0.3338], ["Si", 0.2502, 0.9953, 0.3323], ["Si", 0.0055, 0.7571, 0.3342], ["Si", 0.2419, 0.4951, 0.3319], ["Si", 0.5022, 0.2511, 0.3317], ["Si", 0.7518, 0.9955, 0.3356], ["Si", 0.4985, 0.7448, 0.3347], ["Si", 0.7479, 0.4992, 0.3354], ["Si", 0.125, 0.125, 0.2915], ["Si", 0.375, 0.375, 0.2915], ["Si", 0.125, 0.625, 0.2915], ["Si", 0.375, 0.875, 0.2915], ["Si", 0.625, 0.125, 0.2915], ["Si", 0.875, 0.375, 0.2915], ["Si", 0.625, 0.625, 0.2915], ["Si", 0.875, 0.875, 0.2915], ["Si", 0.0, 0.0, 0.2498], ["Si", 0.25, 0.25, 0.2498], ["Si", 0.0, 0.5, 0.2498], ["Si", 0.25, 0.75, 0.2498], ["Si", 0.5, 0.0, 0.2498], ["Si", 0.75, 0.25, 0.2498], ["Si", 0.5, 0.5, 0.2498], ["Si", 0.75, 0.75, 0.2498], ["Si", 0.125, 0.375, 0.2082], ["Si", 0.375, 0.125, 0.2082], ["Si", 0.125, 0.875, 0.2082], ["Si", 0.375, 0.625, 0.2082], ["Si", 0.625, 0.375, 0.2082], ["Si", 0.875, 0.125, 0.2082], ["Si", 0.625, 0.875, 0.2082], ["Si", 0.875, 0.625, 0.2082], ["Si", 0.0, 0.25, 0.1666], ["Si", 0.25, 0.0, 0.1666], ["Si", 0.0, 0.75, 0.1666], ["Si", 0.25, 0.5, 0.1666], ["Si", 0.5, 0.25, 0.1666], ["Si", 0.75, 0.0, 0.1666], ["Si", 0.5, 0.75, 0.1666], ["Si", 0.75, 0.5, 0.1666], ["Si", 0.125, 0.125, 0.1249], ["Si", 0.375, 0.375, 0.1249], ["Si", 0.125, 0.625, 0.1249], ["Si", 0.375, 0.875, 0.1249], ["Si", 0.625, 0.125, 0.1249], ["Si", 0.875, 0.375, 0.1249], ["Si", 0.625, 0.625, 0.1249], ["Si", 0.875, 0.875, 0.1249], ["Si", 0.9995, 0.0027, 0.0813], ["Si", 0.2502, 0.2513, 0.0812], ["Si", 0.0003, 0.5008, 0.0828], ["Si", 0.243, 0.7589, 0.085], ["Si", 0.4959, 0.0024, 0.0821], ["Si", 0.7541, 0.2479, 0.0847], ["Si", 0.5018, 0.4992, 0.0841], ["Si", 0.7521, 0.7485, 0.0822], ["Si", 0.1349, 0.3881, 0.0394], ["Si", 0.3717, 0.1251, 0.038], ["Si", 0.1227, 0.8768, 0.0392], ["Si", 0.3741, 0.6331, 0.0473], ["Si", 0.6266, 0.3695, 0.045], ["Si", 0.8844, 0.1387, 0.0395], ["Si", 0.6429, 0.8901, 0.041], ["Si", 0.8719, 0.62, 0.0401], ["Si", 0.9934, 0.2867, 0.9966], ["Si", 0.2674, 0.9781, 0.9951], ["Si", 0.0124, 0.7305, 0.9996], ["Si", 0.2391, 0.5464, 0.9999], ["Si", 0.5199, 0.2377, 0.0007], ["Si", 0.7373, 0.0435, 0.9975], ["Si", 0.4741, 0.7929, 0.0161], ["Si", 0.7624, 0.4686, 0.0008], ["Al", 0.7199, 0.5253, 0.5715], ["O", 0.0201, 0.5576, 0.8115], ["Al", 0.5342, 0.0982, 0.7125], ["Al", 0.9628, 0.5644, 0.8658], ["O", 0.6082, 0.7349, 0.8617], ["Al", 0.8795, 0.8901, 0.9271], ["O", 0.3955, 0.878, 0.5429], ["O", 0.9122, 0.9663, 0.8249], ["O", 0.3262, 0.1874, 0.6343], ["Al", 0.8997, 0.2037, 0.7221], ["O", 0.6793, 0.489, 0.9616], ["Al", 0.6653, 0.3023, 0.6861], ["Al", 0.1262, 0.6477, 0.7791], ["O", 0.1249, 0.6355, 0.9872], ["Al", 0.3446, 0.2093, 0.6856], ["O", 0.5092, 0.7142, 0.799], ["O", 0.4154, 0.8768, 0.7435], ["O", 0.8198, 0.4745, 0.8641], ["O", 0.8927, 0.8284, 0.6669], ["O", 0.6367, 0.0291, 0.6847], ["O", 0.814, 0.6224, 0.5396], ["O", 0.2759, 0.6542, 0.7674], ["O", 0.7872, 0.9631, 0.6267], ["B", 0.0477, 0.2351, 0.5883], ["O", 0.2734, 0.8683, 0.6854], ["Al", 0.4164, 0.708, 0.7577], ["O", 0.6369, 0.2462, 0.5177], ["O", 0.289, 0.564, 0.5235], ["Al", 0.7937, 0.3167, 0.8567], ["O", 0.8959, 0.8544, 0.5088], ["B", 0.8352, 0.3279, 0.6158], ["O", 0.4756, 0.7109, 0.5867], ["B", 0.8669, 0.0873, 0.8251], ["O", 0.3031, 0.6523, 0.6744], ["O", 0.8906, 0.1899, 0.846], ["B", 0.3099, 0.249, 0.8857], ["B", 0.71, 0.3181, 0.4945], ["O", 0.7381, 0.2513, 0.7343], ["Al", 0.5564, 0.3096, 0.8713], ["O", 0.049, 0.9619, 0.7472], ["Al", 0.2013, 0.4267, 0.6141], ["O", 0.2464, 0.2897, 0.7148], ["O", 0.5245, 0.4585, 0.8938], ["B", 0.4228, 0.6193, 0.6808], ["O", 0.288, 0.3602, 0.9056], ["B", 0.7684, 0.753, 0.7495], ["B", 0.4013, 0.2621, 0.6123], ["O", 0.2222, 0.0143, 0.9501], ["Al", 0.6689, 0.1998, 0.781], ["Al", 0.6269, 0.7598, 0.608], ["B", 0.5786, 0.7767, 0.8252], ["O", 0.1156, 0.4474, 0.6605], ["Al", 0.8113, 0.5617, 0.4877], ["O", 0.3749, 0.0536, 0.7053], ["O", 0.5093, 0.2503, 0.6942], ["O", 0.8013, 0.9947, 0.9578], ["B", 0.71, 0.748, 0.8876], ["O", 0.0058, 0.9905, 0.4658], ["O", 0.0911, 0.487, 0.7521], ["O", 0.3283, 0.5309, 0.9614], ["O", 0.4894, 0.5654, 0.6504], ["O", 0.9448, 0.7868, 0.9613], ["O", 0.7385, 0.6488, 0.9096], ["O", 0.8589, 0.8634, 0.4361], ["Al", 0.0899, 0.7783, 0.5926], ["Al", 0.6476, 0.6175, 0.6726], ["Al", 0.4143, 0.4305, 0.9329], ["O", 0.6219, 0.1157, 0.4271], ["B", 0.0598, 0.8459, 0.7605], ["B", 0.239, 0.0006, 0.8221], ["O", 0.6218, 0.134, 0.9869], ["O", 0.7529, 0.6564, 0.7227], ["O", 0.6121, 0.8996, 0.8114], ["O", 0.0609, 0.2562, 0.9536], ["Al", 0.6941, 0.493, 0.9075], ["O", 0.7633, 0.2516, 0.6462], ["O", 0.1304, 0.6277, 0.4305], ["O", 0.5074, 0.2309, 0.5948], ["O", 0.9274, 0.8039, 0.5941], ["Al", 0.7395, 0.9097, 0.6801], ["O", 0.7717, 0.8557, 0.8891], ["Al", 0.8234, 0.5076, 0.7211], ["O", 0.8845, 0.0824, 0.6904], ["O", 0.4896, 0.6402, 0.715], ["O", 0.7512, 0.8742, 0.7366], ["O", 0.7711, 0.0818, 0.7958], ["O", 0.993, 0.9973, 0.624], ["B", 0.9, 0.8938, 0.6265], ["Al", 0.4365, 0.5395, 0.5976], ["B", 0.2205, 0.6036, 0.555], ["O", 0.0486, 0.4511, 0.8902], ["O", 0.1178, 0.671, 0.5552], ["O", 0.4773, 0.5105, 0.4602], ["O", 0.729, 0.6651, 0.457], ["O", 0.5426, 0.1048, 0.7665], ["O", 0.1957, 0.186, 0.8864], ["Al", 0.6034, 0.3151, 0.5639], ["O", 0.7524, 0.3673, 0.5842], ["O", 0.452, 0.9672, 0.4561], ["Al", 0.3942, 0.6114, 0.4881], ["Al", 0.4809, 0.968, 0.7877], ["O", 0.0868, 0.8053, 0.7992], ["B", 0.9886, 0.4868, 0.7783], ["O", 0.8783, 0.3795, 0.988], ["B", 0.2375, 0.7569, 0.6699], ["O", 0.9637, 0.3438, 0.6985], ["Al", 0.7738, 0.9107, 0.7941], ["O", 0.3816, 0.8749, 0.9888], ["O", 0.556, 0.4761, 0.5669], ["O", 0.6962, 0.3099, 0.8992], ["B", 0.4591, 0.7737, 0.5496], ["Al", 0.1222, 0.3318, 0.911], ["O", 0.9041, 0.4287, 0.6302], ["Al", 0.4095, 0.8583, 0.4895], ["O", 0.4201, 0.221, 0.8699], ["O", 0.6345, 0.7841, 0.6619], ["O", 0.1764, 0.0713, 0.7938], ["O", 0.6823, 0.8285, 0.5654], ["O", 0.4624, 0.3059, 0.962], ["O", 0.4937, 0.7193, 0.5116], ["O", 0.7278, 0.4374, 0.5063], ["O", 0.8748, 0.4511, 0.768], ["O", 0.9918, 0.7205, 0.8709], ["O", 0.0039, 0.9612, 0.901], ["Al", 0.0269, 0.8649, 0.8527], ["Al", 0.1475, 0.0334, 0.9038], ["O", 0.1534, 0.1469, 0.4308], ["O", 0.1578, 0.9178, 0.5847], ["B", 0.9769, 0.4447, 0.6636], ["O", 0.6503, 0.2919, 0.824], ["O", 0.7022, 0.6137, 0.6176], ["O", 0.3617, 0.386, 0.6125], ["O", 0.1109, 0.1295, 0.5814], ["O", 0.9421, 0.5618, 0.6861], ["O", 0.9244, 0.2238, 0.6024], ["O", 0.1235, 0.7443, 0.6495], ["O", 0.6949, 0.4616, 0.6909], ["O", 0.0119, 0.1748, 0.7599], ["O", 0.177, 0.9527, 0.8558], ["Al", 0.9937, 0.7171, 0.6837], ["Al", 0.1233, 0.3818, 0.7122], ["B", 0.0901, 0.014, 0.596], ["O", 0.771, 0.2767, 0.46], ["B", 0.0782, 0.0722, 0.7676], ["B", 0.3523, 0.9294, 0.7106], ["O", 0.3602, 0.9825, 0.8195], ["O", 0.8025, 0.7481, 0.7893], ["O", 0.9433, 0.5121, 0.4623], ["O", 0.1036, 0.3443, 0.5837], ["Al", 0.825, 0.784, 0.5493], ["O", 0.2649, 0.5694, 0.5945], ["Al", 0.8608, 0.108, 0.6388], ["O", 0.347, 0.339, 0.4284], ["O", 0.3203, 0.7442, 0.4607], ["O", 0.0493, 0.7426, 0.7343], ["B", 0.9177, 0.9003, 0.4718]]}, "structure_after_r2scan": {"lattice_angstrom": [[10.88, 0.0, 0.0], [0.0, 10.88, 0.0], [0.0, 0.0, 32.66]], "sites_fractional": [["Si", 0.0468, 0.0427, 0.42], ["Si", 0.2453, 0.245, 0.4057], ["Si", 0.0128, 0.5324, 0.4185], ["Si", 0.2358, 0.7194, 0.4151], ["Si", 0.5156, 0.0169, 0.4146], ["Si", 0.7206, 0.2226, 0.4162], ["Si", 0.4475, 0.4477, 0.4156], ["Si", 0.7667, 0.7536, 0.4185], ["Si", 0.1105, 0.3803, 0.3752], ["Si", 0.3788, 0.1195, 0.3703], ["Si", 0.133, 0.881, 0.3792], ["Si", 0.3698, 0.6095, 0.3732], ["Si", 0.617, 0.3698, 0.3768], ["Si", 0.8807, 0.1247, 0.3791], ["Si", 0.6237, 0.8663, 0.3779], ["Si", 0.8784, 0.6311, 0.3731], ["Si", 0.9939, 0.2498, 0.3335], ["Si", 0.2504, 0.9953, 0.3321], ["Si", 0.0055, 0.7569, 0.3338], ["Si", 0.2411, 0.4947, 0.3316], ["Si", 0.501, 0.2503, 0.3313], ["Si", 0.7519, 0.9964, 0.3358], ["Si", 0.4983, 0.7452, 0.3344], ["Si", 0.7475, 0.4991, 0.3349], ["Si", 0.125, 0.125, 0.2915], ["Si", 0.375, 0.375, 0.2915], ["Si", 0.125, 0.625, 0.2915], ["Si", 0.375, 0.875, 0.2915], ["Si", 0.625, 0.125, 0.2915], ["Si", 0.875, 0.375, 0.2915], ["Si", 0.625, 0.625, 0.2915], ["Si", 0.875, 0.875, 0.2915], ["Si", 0.0, 0.0, 0.2498], ["Si", 0.25, 0.25, 0.2498], ["Si", 0.0, 0.5, 0.2498], ["Si", 0.25, 0.75, 0.2498], ["Si", 0.5, 0.0, 0.2498], ["Si", 0.75, 0.25, 0.2498], ["Si", 0.5, 0.5, 0.2498], ["Si", 0.75, 0.75, 0.2498], ["Si", 0.125, 0.375, 0.2082], ["Si", 0.375, 0.125, 0.2082], ["Si", 0.125, 0.875, 0.2082], ["Si", 0.375, 0.625, 0.2082], ["Si", 0.625, 0.375, 0.2082], ["Si", 0.875, 0.125, 0.2082], ["Si", 0.625, 0.875, 0.2082], ["Si", 0.875, 0.625, 0.2082], ["Si", 0.0, 0.25, 0.1666], ["Si", 0.25, 0.0, 0.1666], ["Si", 0.0, 0.75, 0.1666], ["Si", 0.25, 0.5, 0.1666], ["Si", 0.5, 0.25, 0.1666], ["Si", 0.75, 0.0, 0.1666], ["Si", 0.5, 0.75, 0.1666], ["Si", 0.75, 0.5, 0.1666], ["Si", 0.125, 0.125, 0.1249], ["Si", 0.375, 0.375, 0.1249], ["Si", 0.125, 0.625, 0.1249], ["Si", 0.375, 0.875, 0.1249], ["Si", 0.625, 0.125, 0.1249], ["Si", 0.875, 0.375, 0.1249], ["Si", 0.625, 0.625, 0.1249], ["Si", 0.875, 0.875, 0.1249], ["Si", 0.9996, 0.0021, 0.0816], ["Si", 0.2499, 0.2509, 0.0812], ["Si", 0.0, 0.4999, 0.0828], ["Si", 0.2438, 0.7584, 0.0849], ["Si", 0.4953, 0.0022, 0.0822], ["Si", 0.7528, 0.2493, 0.0841], ["Si", 0.5025, 0.498, 0.0841], ["Si", 0.7526, 0.7477, 0.0823], ["Si", 0.1335, 0.3858, 0.0392], ["Si", 0.3699, 0.123, 0.0377], ["Si", 0.1214, 0.8748, 0.0393], ["Si", 0.3737, 0.6291, 0.047], ["Si", 0.6244, 0.3698, 0.0433], ["Si", 0.8832, 0.1364, 0.0398], ["Si", 0.6423, 0.8883, 0.0411], ["Si", 0.8704, 0.6176, 0.0399], ["Si", 0.9892, 0.2841, 0.9977], ["Si", 0.2661, 0.9739, 0.9957], ["Si", 0.0135, 0.7257, 0.0008], ["Si", 0.2386, 0.543, 1.0], ["Si", 0.5191, 0.2327, 0.0006], ["Si", 0.7367, 0.0412, 0.9981], ["Si", 0.4716, 0.7919, 0.0171], ["Si", 0.7623, 0.4681, 0.9994], ["Al", 0.7133, 0.5139, 0.5652], ["O", 0.9977, 0.5452, 0.8137], ["Al", 0.5214, 0.0786, 0.713], ["Al", 0.9367, 0.5554, 0.8706], ["O", 0.622, 0.7066, 0.8579], ["Al", 0.8768, 0.8834, 0.9296], ["O", 0.385, 0.872, 0.5421], ["O", 0.9063, 0.9426, 0.8249], ["O", 0.3158, 0.184, 0.6367], ["Al", 0.8896, 0.194, 0.7237], ["O", 0.6862, 0.4942, 0.9581], ["Al", 0.6538, 0.2865, 0.6868], ["Al", 0.1128, 0.6303, 0.7839], ["O", 0.1257, 0.6328, 0.9863], ["Al", 0.3342, 0.2019, 0.6882], ["O", 0.4851, 0.7536, 0.8016], ["O", 0.3909, 0.8618, 0.7427], ["O", 0.8142, 0.432, 0.8619], ["O", 0.8818, 0.8176, 0.6666], ["O", 0.6195, 0.0141, 0.6818], ["O", 0.8119, 0.622, 0.5381], ["O", 0.2656, 0.6304, 0.776], ["O", 0.7792, 0.955, 0.6266], ["B", 0.0393, 0.2272, 0.5898], ["O", 0.2539, 0.8649, 0.6838], ["Al", 0.3956, 0.6975, 0.7612], ["O", 0.6243, 0.2499, 0.5167], ["O", 0.2901, 0.5639, 0.5245], ["Al", 0.7849, 0.2777, 0.8596], ["O", 0.8918, 0.8596, 0.509], ["B", 0.8236, 0.3182, 0.6157], ["O", 0.4664, 0.7035, 0.5852], ["B", 0.8655, 0.0636, 0.8245], ["O", 0.2938, 0.6497, 0.6748], ["O", 0.8871, 0.1594, 0.8482], ["B", 0.2989, 0.2376, 0.8873], ["B", 0.6991, 0.3227, 0.4946], ["O", 0.7262, 0.2374, 0.7351], ["Al", 0.5493, 0.2819, 0.8752], ["O", 0.0364, 0.948, 0.748], ["Al", 0.1922, 0.4207, 0.6154], ["O", 0.2358, 0.2841, 0.7168], ["O", 0.5252, 0.4383, 0.8928], ["B", 0.4131, 0.6139, 0.6831], ["O", 0.28, 0.3515, 0.9057], ["B", 0.7561, 0.7396, 0.7458], ["B", 0.3913, 0.2569, 0.6144], ["O", 0.2191, 0.0069, 0.9501], ["Al", 0.6609, 0.1737, 0.7815], ["Al", 0.6192, 0.7486, 0.605], ["B", 0.5823, 0.7769, 0.8279], ["O", 0.1051, 0.4373, 0.6619], ["Al", 0.8105, 0.561, 0.486], ["O", 0.3594, 0.044, 0.7067], ["O", 0.4994, 0.2345, 0.6967], ["O", 0.7991, 0.9928, 0.9574], ["B", 0.727, 0.722, 0.8842], ["O", 0.0042, 0.9919, 0.4654], ["O", 0.074, 0.477, 0.7544], ["O", 0.326, 0.5225, 0.9607], ["O", 0.4808, 0.5637, 0.6516], ["O", 0.9422, 0.7786, 0.9623], ["O", 0.7765, 0.6137, 0.8969], ["O", 0.8574, 0.8631, 0.4362], ["Al", 0.0794, 0.7696, 0.5916], ["Al", 0.6451, 0.6013, 0.667], ["Al", 0.4101, 0.4208, 0.9324], ["O", 0.621, 0.1159, 0.4282], ["B", 0.0532, 0.831, 0.7607], ["B", 0.235, 0.9909, 0.8221], ["O", 0.6229, 0.132, 0.9862], ["O", 0.7385, 0.6433, 0.7194], ["O", 0.6254, 0.8952, 0.8166], ["O", 0.0561, 0.2481, 0.9545], ["Al", 0.6977, 0.4631, 0.9054], ["O", 0.7513, 0.2402, 0.6458], ["O", 0.1282, 0.6252, 0.4306], ["O", 0.4963, 0.2242, 0.5963], ["O", 0.9182, 0.7985, 0.5935], ["Al", 0.7237, 0.8961, 0.6778], ["O", 0.767, 0.8336, 0.8935], ["Al", 0.8104, 0.4946, 0.7199], ["O", 0.8748, 0.0761, 0.6908], ["O", 0.4685, 0.6259, 0.7196], ["O", 0.7338, 0.8611, 0.7343], ["O", 0.7798, 0.0664, 0.7915], ["O", 0.9853, 0.9889, 0.6255], ["B", 0.8918, 0.8851, 0.6267], ["Al", 0.4273, 0.5335, 0.5974], ["B", 0.2144, 0.5988, 0.5546], ["O", 0.0358, 0.4482, 0.8936], ["O", 0.1101, 0.6641, 0.554], ["O", 0.4753, 0.5093, 0.4597], ["O", 0.7278, 0.6644, 0.4561], ["O", 0.5415, 0.0713, 0.7662], ["O", 0.1833, 0.1788, 0.8866], ["Al", 0.5916, 0.3067, 0.5647], ["O", 0.7425, 0.3575, 0.584], ["O", 0.4505, 0.967, 0.4561], ["Al", 0.3898, 0.61, 0.4867], ["Al", 0.4769, 0.9335, 0.7897], ["O", 0.0815, 0.7921, 0.7992], ["B", 0.9679, 0.4776, 0.78], ["O", 0.8764, 0.3773, 0.9861], ["B", 0.2241, 0.7508, 0.6692], ["O", 0.9517, 0.3351, 0.6997], ["Al", 0.7743, 0.8956, 0.7912], ["O", 0.3799, 0.8714, 0.9886], ["O", 0.5448, 0.4669, 0.5668], ["O", 0.6895, 0.2806, 0.9025], ["B", 0.4501, 0.7686, 0.5483], ["Al", 0.1128, 0.3283, 0.9126], ["O", 0.8934, 0.4173, 0.631], ["Al", 0.4041, 0.8569, 0.4884], ["O", 0.409, 0.2027, 0.8731], ["O", 0.6265, 0.7688, 0.6591], ["O", 0.1696, 0.0564, 0.7929], ["O", 0.6744, 0.8242, 0.564], ["O", 0.4627, 0.2971, 0.9604], ["O", 0.4893, 0.7183, 0.5105], ["O", 0.7241, 0.4407, 0.509], ["O", 0.8559, 0.4425, 0.7675], ["O", 0.9926, 0.7076, 0.8704], ["O", 0.9992, 0.95, 0.9012], ["Al", 0.0255, 0.8521, 0.8544], ["Al", 0.1412, 0.0254, 0.9048], ["O", 0.1533, 0.1475, 0.4308], ["O", 0.1494, 0.9092, 0.5858], ["B", 0.9667, 0.4344, 0.6642], ["O", 0.6412, 0.253, 0.8273], ["O", 0.6937, 0.6009, 0.6131], ["O", 0.3532, 0.3816, 0.6145], ["O", 0.1045, 0.1219, 0.5839], ["O", 0.9306, 0.552, 0.6859], ["O", 0.9149, 0.2143, 0.6027], ["O", 0.1112, 0.7333, 0.6487], ["O", 0.6839, 0.4471, 0.6888], ["O", 0.0066, 0.163, 0.7595], ["O", 0.1725, 0.9446, 0.856], ["Al", 0.9838, 0.7068, 0.6839], ["Al", 0.1108, 0.3737, 0.7145], ["B", 0.0833, 0.0057, 0.5977], ["O", 0.7585, 0.2888, 0.4593], ["B", 0.0706, 0.0587, 0.7675], ["B", 0.3323, 0.9207, 0.7107], ["O", 0.3562, 0.9761, 0.819], ["O", 0.7976, 0.7333, 0.7847], ["O", 0.9408, 0.5075, 0.461], ["O", 0.0946, 0.3367, 0.5854], ["Al", 0.8177, 0.7831, 0.5474], ["O", 0.2549, 0.5626, 0.5947], ["Al", 0.8517, 0.0993, 0.6393], ["O", 0.3449, 0.3399, 0.4281], ["O", 0.3155, 0.7427, 0.46], ["O", 0.0436, 0.7298, 0.7341], ["B", 0.9154, 0.9027, 0.4714]]}, "definitions": "The barrier for holes is the channel's valence edge less the insulator's, and that for electrons is the insulator's conduction edge less the channel's. By our own rule, the glass's valence edge passes over one filled level for every 20 anions, which in oxides usually puts it 0.2 to 0.7 eV under the highest, and with nitrogen can put it further. Its conduction edge passes over up to as many empty levels that are spread over fewer than ten atoms.", "run_times": ["r²SCAN and HSE06 on the channel's crystal in our DFT code (8 atoms): 26 s on 16 vCPUs (Intel Xeon).", "melt, quench and vibrations of the glass with PET-MAD, 6 runs (125 atoms): 1,230 to 2,895 s each on 4 vCPUs (AMD EPYC, Intel Xeon).", "r²SCAN relaxation of the glass in our DFT code, 6 runs (125 atoms): 151 to 278 s each on 16 vCPUs (AMD EPYC).", "levels of the glass in our DFT code, once with HSE06 and twice with dielectric-dependent PBE0, 6 runs (125 atoms): 172 to 465 s each on 16 vCPUs (AMD EPYC, Intel Xeon).", "melt and quench of the insulator on the channel with PET-MAD, 10 runs (244 atoms): 619 to 1,450 s each on 16 vCPUs (AMD EPYC, Intel Xeon).", "r²SCAN relaxation of the stack in our DFT code, 10 runs (244 atoms): 80 to 220 s each on 16 vCPUs (AMD EPYC, Intel Xeon)."]}